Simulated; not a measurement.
{"property": "capture of carriers at a defect's level", "host": "α-quartz SiO₂", "formula": "SiO2", "space_group": "P3_221", "defect": "Zr on a site of Si next to a vacancy of Si", "symbol": "Zr_Si–v_Si", "level": "(-1/-2)", "method": "Every value is calculated by DFT, and not measured, in our plane-wave PAW DFT code. Each is under its method's name: the screened hybrid HSE06; DD-r²SCAN, which is r²SCAN with a share of 1/ε∞ = 0.417 of unscreened exact exchange; the middle-range hybrid HISS; or plain r²SCAN, whose gap is too narrow. The cell has 144 sites, on r²SCAN's lattice, with one mean-value k-point and smooth cutoffs centred on 510 eV (HSE06 and HISS) and 540 eV (DD-r²SCAN and r²SCAN). Each charge's start came from a search of many sites, shapes and spins in r²SCAN and HSE06, on an earlier build. HSE06 relaxed those starts. To find two states that a downhill path joins, one charge's structure is then given the other charge and relaxed. Each method relaxed both states at those spins, and followed each along the line through the minima, with closed shells kept unpolarised. Lower electronic states were searched for at both minima's structures, and not at the other points. The points take a looser SCF tolerance than the default, which moved a test's energy by under 0.2 meV. Where the carrier leaves its orbital on the defect, the difference of the two curves is extended as a straight line. Levels have Kumagai and Oba's correction (Phys. Rev. B 89, 195205), and count from that method's own band edges. The ions beyond the cell are added, as a second vibration that a point charge displaces, to the relaxation energies, Huang–Rhys factors, light, barriers and cross-sections. Cross-sections follow Alkauskas, Yan and Van de Walle (Phys. Rev. B 90, 075202), on each method's anharmonic curves. All take HSE06's electron–phonon coupling with the bands within 26 meV of the edge, uncorrected for the cell's charge, and a point charge's Sommerfeld factor at HSE06's harmonic mean mass. That analysis is by our own code. There is no spin–orbit coupling, dispersion term, vibrational entropy or narrowing of the gap by vibrations.", "lab_check": {"result": "This kind missed most of the marks that were set before it was compared with measurements. Only its levels passed. The figures are HSE06's, mostly for Si, Ge and GaN, and no gate oxide or silicon nitride was checked.", "levels": "Passed in HSE06 and DD-r²SCAN, and missed in the other two. 55 of 57 were found, and missed by 0.13 eV on average (10% of the gap), and by up to 0.67. DD-r²SCAN's missed by 0.13, HISS's by 0.18 and r²SCAN's by 0.28. Differences within a host missed by 0.14 eV, which is 90% of their mean size, though those over 0.2 eV had the right sign in 93% of pairs. The only three in oxides (Ga₂O₃ and ZnO) were all about 0.4 eV too shallow (34 to 71% of their depth). HSE06's gaps of GaN and AlN are 8% too narrow, and the other hybrids' 5 to 16% too wide. Oxides' gaps may be further off.", "relaxation_energies": "Missed. 20 were too large by 0.17 eV on average (53% of the measured mean), as an offset and not a factor, and the other hybrids' were larger still. In GaN about 0.07 eV of that comes from how the measured ones are defined. Changes within a host were good to 28%, and those over 0.1 eV had the right sign in 96% of pairs. Ten phonon energies were 37% too low, largely as they leave out the ions beyond the cell.", "light": "Missed. All 16 energies were too low, by 0.45 eV on average (17%; DD-r²SCAN's missed by 12% and HISS's by 11%) and by up to 1.3 in ZnO, though changes over 0.2 eV within a host all had the right sign. Ten widths in GaN were within 11% on average, but their order was unreliable.", "cross_sections": "Missed badly. 30 of 44 got a value. The 16 that release under three times their relaxation energy were off by a median factor of 10, and by up to 10⁵. The other 14 were off by a median factor of about 6,000, and by up to 10¹⁰ or more, nearly all too low, as were all 7 at attractive centres.", "barriers": "Missed. The cross-sections' own had a value for only 11, which missed by 0.02 eV on average, or as much as their size. Of the 16 classical barriers on the curves, 8 were under 0.1 eV, and the rest were 0.12 to 2.3 eV. So a high barrier or a small cross-section here doesn't show that the real capture is slow."}, "known_error": "A random sample, of 69 levels of 25 defects, was repeated in HSE06 in a cell about twice as large, at one k-point. In gaps over 2 eV the levels moved by 0.3% of the gap on average, the relaxation energies by 1.5% of their mean and the barriers by 5% of theirs. In narrower gaps those were 1.3%, 7% and 27%, the last mostly in a few cases. Cross-sections typically moved under twofold, but at worst by over 10⁵ (in Ge). By the later, fuller set of those repeats, about one in nine distances between the minima, and one in seven Huang–Rhys factors, moved by 10% or more. Searching 26 crossings in all coordinates changed their barriers by about 20% of their mean, and lowered 5 by over 0.1 eV. In a small cell, VASP's HSE06 repeated 172 sums of the two relaxation energies to 0.3% of their mean in the wider gaps, and to 0.5% in the narrower. In one more it ended in another electronic state, and was 55% higher. A barrier that rests on an extended curve is rough. Searching 61 defects again, with three times the random moves, found a lower state at 7 of their 183 stable charges (4%).", "definitions": "Q is the mass-weighted distance along the straight line from the higher charge's minimum (x = 0) to the lower's (x = 1). A charge's relaxation energy is its energy at the other's structure above its own minimum. Its phonon energy is from the cell's curvature along Q about that minimum, and its Huang–Rhys factor counts the phonons in its relaxation. A barrier on the curves is the least classical energy at which the two states meet, with the carrier at its band's edge. Tunnelling or a crossing off the line can make a real activation energy far lower, and a repulsive centre's field adds to it. Marcus's is (released − λ)²/4λ, for the mean relaxation energy λ, where the two are within twofold. A capture is inverted if it releases more than the final charge's relaxation energy. Light's energies are vertical ones, between the level and that band's edge. They're given where they lie in the gap and both charges keep the carrier on the defect, and don't show that it glows. A width is at half height, for a Gaussian. It takes one vibration along the line for all those in the cell, and so is narrower than they would give wherever soft and stiff ones both take part. A cross-section is for direct capture by many phonons alone, into one final structure, and is the coefficient over √(3kT/m), with the density-of-states mass. It leaves out capture through excited or hydrogen-like states, other vibrations, Auger capture and light, so a real one can be far larger. The carrier is taken to be in its band, though many oxides trap holes by themselves. A host's atom between the sites, with an empty site beside it, has sometimes just swung aside by about 1 Å, with its bonds whole. A small v is a vacancy.", "notes_with_values_in_HSE06_unless_they_name_another_method": ["Some of these results are doubtful; see the notes after them."], "band_gap_eV": {"HSE06": 7.82, "DD-r²SCAN": 10.58, "HISS": 8.97, "r²SCAN": 6.61}, "level_above_valence_band_eV": {"HSE06": 4.36, "DD-r²SCAN": 6.11, "HISS": 5.0, "r²SCAN": 3.43}, "distance_between_the_minima_u½Å": {"HSE06": 3.2, "DD-r²SCAN": 3.26, "HISS": 3.15, "r²SCAN": 3.26}, "longest_move_of_an_atom_Å": {"HSE06": 0.25, "DD-r²SCAN": 0.25, "HISS": 0.24, "r²SCAN": 0.28}, "part_of_each_relaxation_energy_from_ions_beyond_the_cell_eV": 0.33, "states": [{"charge": -1, "net_spin_μB": 1, "structure_in_HSE06": "One O lies between the sites, with 1 O at 1.31 Å and 1 Zr at 2.42 Å. One O lies between the sites, with 1 Si at 1.59 Å and 1 Zr at 2.10 Å. One Zr lies 0.74 Å from a 2-fold site of O, with 6 O at 1.96 to 2.42 Å. A 4-fold site of Si is empty, 3.16 Å from the O, 2.93 Å from the O and 1.03 Å from the Zr. A 4-fold site of Si is empty, 1.74 Å from the O, 1.64 Å from the O and 2.04 Å from the Zr. A 2-fold site of O is empty, 2.97 Å from the O, 1.43 Å from the O and 3.15 Å from the Zr.", "relaxation_energy_eV": {"HSE06": 1.64, "DD-r²SCAN": 1.79, "HISS": 1.76, "r²SCAN": 1.36}, "phonon_energy_meV": {"HSE06": 32, "DD-r²SCAN": 33, "HISS": 34, "r²SCAN": 29}, "Huang_Rhys_factor": {"HSE06": 44.0, "DD-r²SCAN": 47.0, "HISS": 45.0, "r²SCAN": 38.0}}, {"charge": -2, "net_spin_μB": 0, "structure_in_HSE06": "One O lies between the sites, with 1 O at 1.44 Å and 1 Zr at 2.11 Å. One O lies between the sites, with 1 Si at 1.57 Å and 1 Zr at 2.11 Å. One Zr lies 0.61 Å from a 2-fold site of O, with 6 O at 2.04 to 2.16 Å. A 4-fold site of Si is empty, 3.03 Å from the O, 2.99 Å from the O and 1.18 Å from the Zr. A 4-fold site of Si is empty, 1.77 Å from the O, 1.67 Å from the O and 1.89 Å from the Zr. A 2-fold site of O is empty, 3.09 Å from the O, 1.39 Å from the O and 3.06 Å from the Zr.", "relaxation_energy_eV": {"HSE06": 1.76, "DD-r²SCAN": 1.85, "HISS": 1.82, "r²SCAN": 1.67}, "phonon_energy_meV": {"HSE06": 36, "DD-r²SCAN": 37, "HISS": 38, "r²SCAN": 34}, "Huang_Rhys_factor": {"HSE06": 42.0, "DD-r²SCAN": 43.0, "HISS": 42.0, "r²SCAN": 42.0}}], "electron_capture": {"reaction": "Zr_Si–v_Si(-1) + e⁻ → Zr_Si–v_Si(-2)", "centre": "repulsive", "energy_released_eV": {"HSE06": 3.46, "DD-r²SCAN": 4.47, "HISS": 3.97, "r²SCAN": 3.18}, "Marcus's_barrier_eV": {"HSE06": 0.46, "DD-r²SCAN": 0.97, "HISS": 0.66, "r²SCAN": 0.46}, "emitted_light_eV": {"HSE06": 1.71, "DD-r²SCAN": 2.62, "HISS": 2.15, "r²SCAN": 1.51}, "its_width_at_0_K_eV": {"HSE06": 0.69, "DD-r²SCAN": 0.71, "HISS": 0.71, "r²SCAN": 0.68}, "absorbed_light_that_frees_the_carrier_eV": {"HSE06": 5.1, "DD-r²SCAN": 6.26, "HISS": 5.73, "r²SCAN": 4.54}, "doubts_on_the_cross_section": "With the coupling at Zr_Si–v_Si(-1) instead, HSE06 gives under 1e-24 cm². A point charge overstates the repulsion of so heavy or weakly screened a carrier.", "direct_multiphonon_cross_section_at_300_K_cm²": {"HSE06": 1.5e-23, "DD-r²SCAN": "under 1e-24", "HISS": "under 1e-24", "r²SCAN": 8.9e-23}, "in_HSE06": {"coupling_eV_per_u½Å": 0.018, "coupling_taken_at": "Zr_Si–v_Si(-2)", "Sommerfeld_factor_at_300_K": 3.5e-05, "coefficient_at_300_K_cm³_per_s": 2.5e-16, "cross_section_cm²": {"150 K": "under 1e-24", "450 K": 3.1e-22}, "its_activation_energy_near_300_K_eV": 0.19}}, "hole_capture": {"reaction": "Zr_Si–v_Si(-2) + h⁺ → Zr_Si–v_Si(-1)", "centre": "attractive", "energy_released_eV": {"HSE06": 4.36, "DD-r²SCAN": 6.11, "HISS": 5.0, "r²SCAN": 3.43}, "barrier_rests_on_an_extended_curve_in": "HSE06, DD-r²SCAN, HISS and r²SCAN", "barrier_on_the_curves_eV": {"HSE06": "1.3 to 2.3, by where the extension begins", "DD-r²SCAN": "over 2.5"}, "Marcus's_barrier_eV": {"HSE06": 1.04, "DD-r²SCAN": "over 2.5", "HISS": 1.44, "r²SCAN": 0.61}, "emitted_light_eV": {"HSE06": 2.72, "DD-r²SCAN": 4.32, "HISS": 3.24, "r²SCAN": 2.07}, "its_width_at_0_K_eV": {"HSE06": 0.66, "DD-r²SCAN": 0.71, "HISS": 0.7, "r²SCAN": 0.57}, "absorbed_light_that_frees_the_carrier_eV": {"HSE06": 6.12, "DD-r²SCAN": 7.96, "HISS": 6.83, "r²SCAN": 5.1}, "no_cross_section": "No usable electron–phonon coupling was obtained."}, "agreement_between_methods": {"the_level_lies": {"in the gap's upper half": "HSE06, DD-r²SCAN, HISS and r²SCAN"}, "the_lower_barrier_on_the_curves_is": {"the electron's": "DD-r²SCAN, HISS and r²SCAN"}, "the_electron's_capture_is": {"inverted": "HSE06, DD-r²SCAN, HISS and r²SCAN"}, "the_hole's_capture_is": {"inverted": "HSE06, DD-r²SCAN, HISS and r²SCAN"}, "range_of_λ_among_the_hybrids_as_percent_of_its_mean": 7}, "atoms_in_HSE06": {"orbital_that_takes_the_carrier": "By Löwdin's projections at x = 0.5 and one k-point, which can make like atoms differ, it has 62% on O1 (mostly p) and 26% on O3 (mostly p), and 0% on the half of the atoms that is furthest from the defect.", "bonds_and_near_distances_that_change_most_Å_from_-1_to_-2": ["O1–Zr1 2.422 → 2.112", "O1–O2 2.662 → 2.816", "O1–O3 1.310 → 1.441", "O5–Zr1 1.961 → 2.052", "Si2–O3 1.712 → 1.622", "O4–Zr1 2.106 → 2.161", "O7–O5 2.855 → 2.817", "O7–Zr1 2.008 → 2.043", "O7–O4 2.781 → 2.810"], "columns": "atom | place at x = 0, in Å from the defect's middle | move to x = 1, in Å | moments at x = 0 and 1, in μB | Bader charges likewise", "nearest_atoms": ["O1 | 1.17 0.47 -1.23 | 0.02 -0.24 -0.04 | 0.62 0.00 | -0.24 -0.66", "Zr1 | 0.39 -1.10 0.44 | 0.05 0.12 -0.14 | 0.01 0.00 | 2.81 2.83", "O2 | -0.57 0.74 0.76 | -0.08 0.01 0.03 | 0.02 0.00 | -1.55 -1.57", "O3 | 0.34 0.89 -2.15 | -0.11 -0.07 -0.01 | 0.30 0.00 | -0.63 -0.92", "O4 | 2.17 -1.03 1.56 | 0.04 0.00 -0.04 | 0.00 0.00 | -1.56 -1.57", "Si1 | -1.25 2.12 1.17 | -0.02 0.02 0.02 | 0.00 0.00 | 3.33 3.33", "O5 | -0.35 -2.12 1.94 | 0.03 0.09 -0.06 | 0.00 0.00 | -1.50 -1.55", "O6 | -1.06 -1.32 -1.05 | -0.10 -0.02 0.04 | 0.00 0.00 | -1.55 -1.55", "O7 | 1.18 -2.75 -0.39 | -0.04 -0.01 -0.02 | 0.00 0.00 | -1.54 -1.56", "O8 | -1.69 3.16 -0.01 | -0.04 0.04 0.05 | 0.00 0.00 | -1.68 -1.68", "Si2 | 0.96 2.38 -2.72 | -0.04 -0.17 0.08 | 0.02 0.00 | 3.33 3.33"]}, "curves_in_HSE06": {"columns": "x | Q in u½Å | the cell's energy in eV above its own minimum, of Zr_Si–v_Si(-1) | of Zr_Si–v_Si(-2). Brackets mark a point that the curve leaves out, as one charge's electrons are changing their state there or before it, and a dash one that wasn't obtained.", "points": ["-1.53 | -4.89 | 2.581 | (7.416)", "-1.10 | -3.52 | 1.386 | 5.480", "-0.71 | -2.26 | 0.589 | 3.801", "-0.33 | -1.06 | 0.133 | 2.425", "0.00 | 0.00 | 0.000 | 1.424", "0.25 | 0.80 | 0.079 | 0.827", "0.50 | 1.60 | 0.322 | 0.380", "0.75 | 2.40 | 0.732 | 0.098", "1.00 | 3.20 | 1.307 | 0.000", "1.30 | 4.16 | (2.138) | 0.153", "1.59 | 5.09 | (2.796) | 0.615", "1.88 | 6.01 | – | 1.414", "2.17 | 6.96 | – | 2.612"]}, "host_crystal": {"primitive_cell_Å": ["4.9192 0.0000 0.0000", "-2.4596 4.2602 0.0000", "0.0000 0.0000 5.4160"], "supercell_matrix": [[-2, 1, 0], [-2, -3, 0], [2, 1, 2]], "nearest_image_Å": 13, "means_over_directions_in_r²SCAN": {"optical_permittivity": 2.4, "static_permittivity": 4.5, "mean_longitudinal_optical_phonon_meV": 124}, "masses_of_one_band_and_valley_in_HSE06": {"electron": {"density_of_states": 0.49, "harmonic_mean": 0.49}, "hole": {"density_of_states": 4.2, "harmonic_mean": 3.0}}}, "notes_on_the_results": {"notes_with_values_in_HSE06_unless_they_name_another_method": ["The search for starts, in HSE06 or r²SCAN, met a state well under its own lowest Zr_Si–v_Si(-2), at this charge or another, in which the host had rearranged further or another defect had formed. That state wasn't taken as a start.", "In Zr_Si–v_Si(-2) an atom has taken another's site.", "When the search's Zr_Si–v_Si(-2), which is 1.55 eV above the lowest, was given a hole, it relaxed to a state 1.90 eV above the lowest Zr_Si–v_Si(-1).", "In HSE06 the range of the hole's barrier includes an extension from a point at which two orbitals seem to mix, which tends to be too high.", "A level that involves a strongly relaxed state can depend on the cell. "]}, "run_times": ["HSE06 relaxation and search for lower electronic states in our DFT code, 4 runs (143 atoms): 17 to 35 s each on one H100.", "HSE06 in our DFT code: both charges' relaxations, the points of both curves, and the searches for lower electronic states (143 atoms): 133 s on one H100.", "HSE06 relaxation of the perfect supercell, and band edges in the primitive cell, in our DFT code (144 atoms): 15 s on one H200.", "HSE06 electron–phonon couplings with the band edges in our DFT code (143 atoms): 120 s on one H100.", "DD-r²SCAN in our DFT code: both charges' relaxations, the points of both curves, and the searches for lower electronic states (143 atoms): 219 s on one H100.", "DD-r²SCAN relaxation of the perfect supercell, and band edges in the primitive cell, in our DFT code (144 atoms): 14 s on one H200.", "HISS in our DFT code: both charges' relaxations, the points of both curves, and the searches for lower electronic states (143 atoms): 242 s on one H100.", "HISS relaxation of the perfect supercell, and band edges in the primitive cell, in our DFT code (144 atoms): 24 s on one H200.", "r²SCAN in our DFT code: both charges' relaxations, the points of both curves, and the searches for lower electronic states (143 atoms): 688 s on 32 vCPUs (AMD EPYC 9755).", "r²SCAN relaxation of the perfect supercell, and band edges in the primitive cell, in our DFT code (144 atoms): 10 s on 32 vCPUs (AMD EPYC)."]}